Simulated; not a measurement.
{"formula": "SrCa3O4", "space_group": "Pm-3m", "property": "point defect", "of": {"defect": "Sr on Ca's site"}, "method": {"name": "r²SCAN supercell at one k-point, searched from several starting structures in PBEsol, corrected for its size, and set against HSE06's band edges", "program": "VASP 6.6.1, with our DFT code for the band edges and the permittivity, and pydefect 0.10.1 for the correction"}, "notes": ["O₂ is taken as no richer than at 1000 K and 1 bar, and all else is at 0 K.", "An electron that might trap itself beside it wasn't sought. Only the nearest neighbours are listed, so longer bonds may be left out. HSE06 often makes so wide a gap too narrow, by a few tenths of an eV or, in the widest, by over 2 eV, so levels may lie further from one edge or both than is given, and one just inside the true gap may be missed. The edges' error also passes into the formation energies of charged states, and of those with a shallow or localised carrier.", "The remaining notes are on the crystal's structure and ground state.", "The gap in r²SCAN is typically 20 to 30% too narrow, by our tests."], "caution": "Some of these results are doubtful; see the notes after them.", "values": {"host_band_gap_eV": 5.03, "stable_charges": [0], "transition_levels": [], "formation_energy_with_fermi_level_at_valence_band_top_eV": {"0": 0.03}, "formation_energy_with_fermi_level_in_mid_gap_eV": 0.03, "growth_for_these_energies": {"favours_the_defect": "most", "chemical_potentials_from_elements_at_0_K_eV": {"Sr": 0.0, "Ca": -0.49}, "in_equilibrium_with": ["the phases into which the crystal would decompose, in its place", "solid CaO from the Materials Project", "solid SrO from the Materials Project"]}}, "structure": {"cell": {"a": 4.901}, "sites": [["Sr", "1a", 0, 0, 0], ["Ca", "3c", 0, 0.5, 0.5], ["O", "1b", 0.5, 0.5, 0.5], ["O", "3d", 0.5, 0, 0]], "relaxed_in": "r²SCAN", "starting_structure": "a calculated one from the Materials Project"}, "ground_state": {"method": "r²SCAN", "program": "our DFT code", "energy_above_hull_meV_per_atom": 45, "magnetic_order": "none"}, "notes_on_the_results": {"notes": ["Charges from +2 to −2 were calculated, in a supercell of 64 atoms whose images lie 9.8 Å apart. There, at one mean-value k-point, away from Γ, VASP relaxed 16 defect structures with PBEsol, and then, with r²SCAN, the best at each charge that the defect held. A relaxation stops, often at its first step in the second functional, once it is predicted to gain under 4 meV more in the first or 8 meV in the second, and that gain is counted. One that runs out of steps may have up to 50 meV left. The size correction (after Kumagai and Oba) uses a static permittivity of 18.2.", "Aligned by the mean electrostatic potential, HSE06's valence-band top lies 0.77 eV below r²SCAN's, and its conduction-band bottom 0.37 eV above r²SCAN's, whose gap is 3.88 eV with the supercell's settings. Unless it is said below, a deep level stays put while those edges move, so its depth changes by that edge's shift.", "At a charge of 0, it has 6 O at 2.53 Å, where Ca had 6 O at 2.45 Å. At a charge of +1 the defect has the localised hole. 62% of its orbital is on one O, with 15% on another O, 4.8 Å away. The first O's 5 bonds to Ca, of 2.38 to 2.48 Å, lengthen by between 0.06 and 0.09 Å, and its bond to Sr, of 2.52 Å, lengthens by 0.02 Å.", "These energies put the crystal 45 meV per atom above its competing phases of other formulas, so it is taken as level with them, which narrows the chemical potentials' range or fixes them.", "These further numbers aren't settled. The distortion that traps the hole costs 0.77 eV, so that its light would peak at 4.16 eV.", "A hole traps itself beside it by 0.10 eV, and in the perfect crystal by 0.41 eV, so the defect hardly binds it, and the energy and levels at a charge of +1 aren't counted.", "These numbers aren't settled, and are only for information. With the Fermi level at the valence-band top, the formation energy came out at 1.50 eV at a charge of +2 and −0.07 eV at +1. A localised carrier's energy is from an orbital of the distorted cell without it, and moves with its band edge from r²SCAN to HSE06. Counted from the valence-band top, the runs put the level (+1/0) at 0.10 eV."], "on_the_method": {"known_error": "This sort of defect wasn't checked systematically, but donors' levels deeper than 0.1 eV were 0.4 eV from measured ones on average, and anion vacancies' 0.6 eV; formation energies were 0.5 eV off for Schottky and Frenkel pairs, nearly all in halides, and a like calculation of neutral oxygen vacancies was 0.8 eV off."}}, "run_times": {"this_property": ["Our DFT code, r²SCAN single point (8 atoms, 5×5×5 k-mesh): 4 s on 4 vCPUs (Intel Xeon 6975P-C).", "Our DFT code, HSE06 single point (8 atoms, 54 k-points): 6 s on 16 vCPUs (Intel Xeon).", "Our DFT code, r²SCAN single point with band energies (8 atoms, 256 k-points, bands at 4 k-points): 6 s on 4 vCPUs (Intel Xeon 6975P-C).", "Our DFT code, r²SCAN DFPT Γ-point phonons, permittivity and Born charges with their ground state (8 atoms, 5×5×5 k-mesh, further k-points of its own for the field's response): 37 s on 4 vCPUs (Intel Xeon Platinum 8375C).", "pydefect, finite-size charge corrections, 15 runs: 2 to 4 s each on 4 vCPUs (AMD EPYC), summing to 43 s.", "Its runs, timed or not, include those on the perfect crystal, and any on an element, but not those behind its hull of competing phases."]}}